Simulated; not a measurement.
{"formula": "Sr3Al3Ge2", "space_group": "Cmcm", "property": "orbital make-up of the electronic states", "method": {"name": "r²SCAN, with Löwdin's projections of the states", "program": "our DFT code", "known_error": "In our tests on 61 crystals, our DFT code and VASP agreed within 0.05 eV on a centre and 1 point on a share nine times in ten, but another choice of orbitals often changes a share by 10 to 60% of itself, and typically moves a centre by 0.1 eV, or by 0.3 for an early metal's d and 0.7 for a metal's p."}, "notes": ["Our DFT code projects the states on free atoms' orbitals, made orthogonal by Löwdin's method, and our own script averages over energy, so counts and shares are approximate.", "A shell's centre is the mean energy of the middle 80% of its filled states, over all its element's atoms, and its marks are the means around their 10% and 90% points. Its count includes its share of the bonds, so a formally empty shell has one too.", "Energies are from the Fermi level, and states are counted down to −17 eV. A shell may have gaps between its marks, so its centre is a mean and needn't be a level. Weight in a distant band can pull a mark far out, and the centre too.", "Densities of states are of both spins, and are converged to about 5%, except beside narrow peaks and in dips. Those at the Fermi level are averaged over about 0.1 eV, so beside a steep edge they take in its tail.", "The rest of the states lies in shells that aren't named, such as most elements' outer s, or in no orbital, as between the atoms. Most metals' empty p shells aren't projected on, so their neighbours' counts and shares take in part of that weight.", "The empty d shell of Sr is projected on for the shares, and not for the counts.", "The d shell of Sr is wide enough to take in part of the neighbours' states, so its weight at the Fermi level can be too high."], "values": {"filled_shells": {"Al 3p": {"electrons_per_atom": 2.5, "centre_eV": -2.51, "lower_mark_eV": -7.4, "upper_mark_eV": -0.7}, "Ge 4s": {"electrons_per_atom": 1.4, "centre_eV": -9.09, "lower_mark_eV": -9.9, "upper_mark_eV": -5.1}, "Ge 4p": {"electrons_per_atom": 3.5, "centre_eV": -2.77, "lower_mark_eV": -5.6, "upper_mark_eV": -1.2}}, "states_at_the_fermi_level_per_eV_per_atom": 0.33, "mean_states_per_eV_per_atom_in_ranges_from_the_fermi_level": {"−1.5 to 0 eV": 0.36, "−0.3 to 0 eV": 0.21, "0 to 0.3 eV": 0.45, "0 to 1.5 eV": 0.51}, "shares_at_the_fermi_level_percent": {"Sr 4d": 47, "Al 3p": 34, "Ge 4p": 9, "Ge 4s": 2, "the rest": 8}, "states_at_the_fermi_level_per_eV_per_atom_of_its_element": {"Sr 4d": 0.41, "Al 3p": 0.3, "Ge 4s": 0.023, "Ge 4p": 0.11}}, "structure": {"cell": {"a": 4.248, "b": 12.328, "c": 16.684}, "sites": [["Sr", "4c", 0, 0.0395, 0.25], ["Sr", "8f", 0, 0.3412, 0.0937], ["Al", "4c", 0, 0.7601, 0.25], ["Al", "8f", 0, 0.0671, 0.056], ["Ge", "8f", 0, 0.3619, 0.6192]], "relaxed_in": "r²SCAN", "starting_structure": "a calculated one from the Alexandria database"}, "ground_state": {"method": "r²SCAN", "program": "our DFT code", "energy_above_hull_meV_per_atom": 59, "magnetic_order": "none"}, "notes_on_the_results": {"notes": ["Within 1.5 eV of the Fermi level the density of states, per eV and atom and averaged over about 0.1 eV, is highest (0.70) at the upper end of that range. Within 1.5 eV of the Fermi level it is lowest (0.19) at −0.20 eV."]}, "run_times": {"this_property": ["Our DFT code, r²SCAN single point with density of states, 2 runs (16 atoms, 243 k-points, 1,024-point k-mesh for the density of states): 58 to 60 s each on 16 vCPUs (AMD EPYC).", "Of these, the runs added for the analysis of the shells (methods run: r²SCAN) used 15 vCPU-minutes.", "Of these, the runs added for the analysis of the Fermi level (methods run: r²SCAN) used 16 vCPU-minutes.", "A calculation may also rest on runs that weren't added for it."]}}